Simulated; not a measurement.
{"formula": "CaCu2Zn3", "space_group": "P6/mmm", "property": "plasma frequency and Fermi velocity", "method": {"name": "r²SCAN", "program": "The DFT code and BoltzTraP2 26.3.1", "known_error": "In our tests on 28 metals, its plasma frequencies missed the measured ones by 13% in the median and were mostly too high, most of all in the magnets Fe and FeSn, at 1.7 and 2.6 times the measured."}, "notes": ["BoltzTraP2 interpolated the bands from 189 irreducible k-points. The sums over the Fermi surface are at 300 K, without spin–orbit coupling. The plasma frequency is Drude's, unscreened. All electrons are taken to have one mean free path λ, which isn't calculated. Correlations that make electrons heavier are left out."], "values": {"plasma_frequency_eV": 6.49, "rms_fermi_velocity_1e5_m_per_s": 8.4, "resistivity_times_mean_free_path_1e-16_ohm_m2": 10.7, "lowest_plasma_frequency_eV": 5.82, "highest_plasma_frequency_eV": 7.67, "resistivity_times_mean_free_path_along_best_axis_1e-16_ohm_m2": 7.99, "resistivity_times_mean_free_path_along_worst_axis_1e-16_ohm_m2": 12.9}, "structure": {"cell": {"a": 5.211, "c": 4.099}, "sites": [["Ca", "1a", 0, 0, 0], ["Cu", "2c", "1/3", "2/3", 0], ["Zn", "3g", 0.5, 0, 0.5]], "relaxed_in": "r²SCAN", "starting_structure": "a calculated one from the Alexandria database"}, "ground_state": {"method": "r²SCAN", "program": "dft", "energy_above_hull_meV_per_atom": 0, "magnetic_order": "none"}, "notes_on_the_results": {"notes": ["The plasma frequency is 5.82 eV in the ab plane and 7.67 along c, with a root mean square of 6.49. On their own k-mesh, these sums have 0.37 states per eV and atom at the Fermi level.", "The resistivity times λ is 12.9 × 10⁻¹⁶ Ω m² in the ab plane and 7.99 along c, with a harmonic mean of 10.7."]}, "run_times": {"this_property": ["r²SCAN single point with band energies, 3 runs (6 atoms, 640 k-points): from 12 s (bands at 72 k-points) to 18 s (bands at 320 k-points) on 4 vCPUs (AMD EPYC), summing to 42 s.", "BoltzTraP2, band interpolation and Boltzmann transport, 2 runs (6 atoms, 4 bands): 12 s (72 irreducible k-points) and 12 s (189 irreducible k-points) on 4 vCPUs (Intel Xeon).", "Together these used 4.4 vCPU-minutes."]}}